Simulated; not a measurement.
{"formula": "Mn2As2O7", "space_group": "C2/m", "property": "orbital make-up of the electronic states", "method": {"name": "r²SCAN+U (U = 1.7 eV on Mn), with Löwdin's projections of the states", "program": "our DFT code", "known_error": "In our tests on eleven compounds of Cr to Ni, VASP's U, which acts on other orbitals than our DFT code's, gave the d states 1 to 9 points more of the valence edge, in one made the lowest empty state another band's, and moved the d states' centre up by up to 0.4 eV and the anion's p down by up to 0.6 in the five where those were compared, while another choice of orbitals often changes a share by 10 to 60% of itself."}, "notes": ["Our DFT code projects the states on free atoms' orbitals, made orthogonal by Löwdin's method, and our own script averages over energy, so counts and shares are approximate.", "A shell's centre is the mean energy of the middle 80% of its filled states, over all its element's atoms, and its marks are the means around their 10% and 90% points. Its count includes its share of the bonds, so a formally empty shell has one too.", "What a shell has below the lowest energy that is counted, as in the 2s bands of N, O and F, is left out, so its count can be short.", "Energies are from the valence-band top, and states are counted down to −12 eV, or −17 for As 4s. A shell may have gaps between its marks, so its centre is a mean and needn't be a level. Weight in a distant band can pull a mark far out, and the centre too.", "The U lowers the filled states of the shell that it acts on and raises the empty ones, so these figures depend on its size.", "The shares of the highest filled and the lowest empty state are means over any states that are degenerate with them. Those within 0.3 eV can differ, since a flatter band nearby can outweigh that state.", "The remaining notes are on the crystal's structure and ground state.", "In our tests on oxides of divalent Mn or Ni, the gap in r²SCAN with a U was mostly too narrow, by up to 1.8 eV.", "r²SCAN+U can choose the wrong magnetic order, or give one to a crystal that really has none."], "caution": "Some of these results are doubtful; see the notes after them.", "structure": {"cell": {"a": 6.78, "b": 8.774, "c": 4.822, "beta": 102.72}, "sites": [["Mn", "4g", 0, 0.3069, 0], ["As", "4i", 0.2308, 0, 0.4055], ["O", "2c", 0, 0, 0.5], ["O", "4i", 0.3949, 0, 0.7213], ["O", "8j", 0.2346, 0.1592, 0.2149]], "relaxed_in": "r²SCAN+U (U = 1.7 eV on Mn)", "starting_structure": "a measured one from the Crystallography Open Database"}, "values": {"filled_shells": {"Mn 3d": {"electrons_per_atom": 5.1, "centre_eV": -2.02, "lower_mark_eV": -4.5, "upper_mark_eV": -0.3}, "As 4s": {"electrons_per_atom": 0.5, "centre_eV": -9.93, "lower_mark_eV": -11.5, "upper_mark_eV": -6.6}, "As 4p": {"electrons_per_atom": 1.2, "centre_eV": -6.16, "lower_mark_eV": -8.8, "upper_mark_eV": -3.4}, "O 2p": {"electrons_per_atom": 5.1, "centre_eV": -3.79, "lower_mark_eV": -7.3, "upper_mark_eV": -1.5}}, "shares_within_0.3_eV_of_the_valence_band_top_percent": {"Mn 3d": 58, "O 2p": 37, "As 4p": 1, "the rest": 4}, "shares_within_0.3_eV_of_the_conduction_band_bottom_percent": {"As 4s": 27, "O 2p": 17, "As 4p": 1, "Mn 3d": 1, "the rest": 55}, "shares_of_the_highest_filled_state_percent": {"Mn 3d": 55, "O 2p": 40, "As 4p": 1, "the rest": 4}, "shares_of_the_lowest_empty_state_percent": {"As 4s": 26, "O 2p": 14, "As 4p": 1, "the rest": 59}}, "ground_state": {"method": "r²SCAN+U", "program": "our DFT code", "energy_above_hull_meV_per_atom": 0, "magnetic_order": "antiferromagnetic"}, "notes_on_the_results": {"notes": ["The rest of the states lies in shells that aren't named, such as most elements' outer s, or in no orbital, as between the atoms. At the conduction-band bottom it is so large that the named shells are a poor description. Most metals' empty p shells aren't projected on, so their neighbours' counts and shares take in part of that weight.", "The remaining notes are on the crystal's structure and ground state.", "In rougher runs, whose k-points may differ, another magnetic order has nearly the lowest one's energy, and a gap in r²SCAN+U that is about 0.3 eV narrower."]}, "run_times": {"this_property": ["Our DFT code, r²SCAN+U single point with density of states (22 atoms, 75 k-points, 726-point k-mesh for the density of states, spin-polarised): 91 s on 16 vCPUs (AMD EPYC)."]}}